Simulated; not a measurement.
{"formula": "AgCoO2", "space_group": "P6_3/mmc", "property": "spin–orbit splittings at the band edges", "method": {"name": "r²SCAN with spin–orbit coupling", "program": "dft", "known_error": "In our tests on 11 semiconductors with no atom heavier than tellurium, r²SCAN's split-off energies were typically 5% under the measured ones (in Carrier and Wei, arXiv:cond-mat/0403409), while its gaps are usually too narrow, and its spin splittings have had only one test against measurement (Sakano et al., arXiv:1205.3005)."}, "notes": ["The bands, and so the gap, were made self-consistent with spin–orbit coupling, with no atom moved.", "The crystal has an inversion, which with time reversal keeps every level twofold, so no band's spins are split.", "Coordinates of k are in the reciprocal axes of the conventional cell.", "The remaining notes are on the crystal's structure and ground state.", "r²SCAN+U puts Cu's and Ag's filled d levels too high, so such a compound's gap is typically 0.8 to 1.5 eV too narrow, and can close."], "structure": {"cell": {"a": 2.867, "c": 24.508}, "sites": [["Ag", "2a", 0, 0, 0], ["Ag", "2c", "1/3", "2/3", 0.25], ["Co", "4f", "1/3", "2/3", 0.625], ["O", "4e", 0, 0, 0.0858], ["O", "4f", "1/3", "2/3", 0.1642]], "relaxed_in": "r²SCAN+U (U = 2.3 eV on Co)", "starting_structure": "a calculated one from the Materials Project"}, "values": {"r²SCAN_gap_without_the_coupling_eV": 1.09, "r²SCAN_gap_with_the_coupling_eV": 1.09, "valence_top_at": "near k = (0.29, 0.29, 0)", "conduction_bottom_at": "near k = (0.31, 0, 0)", "valence_spin_splitting_meV": 0, "valence_spin_splitting_coefficient_α_eV_Å": 0, "conduction_spin_splitting_meV": 0, "conduction_spin_splitting_coefficient_α_eV_Å": 0}, "ground_state": {"method": "r²SCAN+U", "program": "dft", "energy_above_hull_meV_per_atom": 0, "magnetic_order": "none"}, "notes_on_the_results": {"notes": ["Without the coupling, neither edge is a threefold level that lies clear of the other bands, so no split-off energy is given."]}, "run_times": {"this_property": ["r²SCAN single point, 2 runs (16 atoms): 5 s (64 k-points) and 22 s (338 k-points) on 4 vCPUs (AMD EPYC).", "r²SCAN single point with band energies, 2 runs (16 atoms, 64 k-points): 13 s (bands at 28 k-points) and 15 s (bands at 54 k-points) on 4 vCPUs (AMD EPYC).", "r²SCAN+SOC single point with band energies (16 atoms, 64 k-points, with a search for the band edges over many further k-points): 10 s on 16 vCPUs (AMD EPYC).", "Together these used 6.3 vCPU-minutes."]}}